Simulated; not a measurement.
{"formula": "Sc2RuGe", "space_group": "P4/mmm", "property": "Bader charges", "method": {"name": "r²SCAN, with Bader's analysis of the density", "program": "our DFT code", "known_error": "In our tests on over 100 crystals, our DFT code's and VASP's mean charges of an element differed by 0.01 e in the median, and by about 0.3 e at most, in perchlorates, where our DFT code's match a calculation with all the electrons."}, "notes": ["A Bader charge is not an oxidation state: in a salt it's usually smaller, and in an alloy it also counts how the atoms share the space.", "Our own script averages the atoms' charges, and gives any maximum of the density on a bond between two like atoms of a non-metal or metalloid to those atoms.", "Electrons between the atoms, as in an electride, count as an atom's unless the density has a maximum there."], "structure": {"cell": {"a": 4.497, "c": 3.41}, "sites": [["Sc", "2e", 0, 0.5, 0.5], ["Ru", "1a", 0, 0, 0], ["Ge", "1c", 0.5, 0.5, 0]], "relaxed_in": "r²SCAN", "starting_structure": "a calculated one from the Alexandria database"}, "values": {"mean_charges_e": {"Sc": 1.49, "Ru": -1.6, "Ge": -1.38}, "mean_basin_volumes_Å3": {"Sc": 10.6, "Ru": 24.5, "Ge": 23.2}}, "ground_state": {"method": "r²SCAN", "program": "our DFT code", "energy_above_hull_meV_per_atom": 110, "magnetic_order": "none"}, "run_times": {"this_property": ["Our DFT code, r²SCAN single point with Bader charges (4 atoms, 3,146 k-points): 34 s on 4 vCPUs (Intel Xeon)."]}}